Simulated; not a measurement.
{"series": "Core levels of the products of the adsorption of SiMe3(NHSiMe3) on bare oxides", "what_changes": "the oxide", "about": "These values are gathered from the members' own records, and the series may have further members that aren't given here. A pair of members is compared in the methods that have both. The methods disagree on it if two put it in opposite orders, each by more than any stated margin, and it's otherwise too close to tell if one is within that margin. Signs are counted likewise. A percentage is null where the mean size is within the margin. Agreement between methods doesn't show that they're right.", "quantities": [{"quantity": "Si 2p3/2 binding energy from the clean face's vacuum level, in eV", "methods_and_checks": ["Plane-wave PAW DFT in VASP 6.6.1, as the difference of total energies with and without a core hole, corrected on a surface for the hole's periodic images. Each functional takes the same structure, which r²SCAN+rVV10 in our DFT code relaxed, mostly from a learned potential's proposal. Each element's binding energies are tied to one measured line, so the functionals' agreement on their size shows little, and it's their changes between members that test them. The runs have a frozen core, and on our test molecules r²SCAN's 2p shifts of Al, Si, P and S were on average 6 to 7% larger than all-electron PySCF's, by up to 0.6 eV, and some metals' were off by as large a share or more. A small shift whose initial- and final-state parts nearly cancel can be off by a larger one. A member with unlike atoms of an element gives the sort that its note names. Unless the quantity names an element, that atom can be of another element from one member to the next, as the one that binds comes first. Outside metals each face has its own zero, its vacuum level, so a change of binding energy between faces includes that of their potentials, and spectra wouldn't show it as it stands. Members can differ in their site and coverage, and their own records have the known errors."], "members": [{"member": "bare monoclinic ZrO₂(-111)", "note": "2p3/2 of Si in C3H9Si, bonded to 3 C, and to O of the surface; its sort is unchecked against measurements", "r²SCAN": 105.84, "HSE06": 105.89, "PBEsol": 105.79}, {"member": "bare monoclinic HfO₂(-111)", "note": "2p3/2 of Si in C3H9Si, bonded to 3 C, and to O of the surface; its sort is unchecked against measurements", "r²SCAN": 106.16, "HSE06": 106.19, "PBEsol": 106.1}], "agreement": {"margin": 0.1, "all methods": {"on_each_member's_sign": {"agree": 2, "disagree": 0}, "on_each_pair's_order": {"agree": 1, "disagree": 0}}, "HSE06 against r²SCAN": {"on_each_member's_sign": {"agree": 2, "disagree": 0}, "on_each_pair's_order": {"agree": 1, "disagree": 0}, "mean_difference": 0.04, "mean_absolute_difference_as_percent_of_the_mean_size": 0.0, "mean_absolute_difference_in_changes_between_members_as_percent_of_their_mean_size": 6.2}, "PBEsol against r²SCAN": {"on_each_member's_sign": {"agree": 2, "disagree": 0}, "on_each_pair's_order": {"agree": 1, "disagree": 0}, "mean_difference": -0.055, "mean_absolute_difference_as_percent_of_the_mean_size": 0.1, "mean_absolute_difference_in_changes_between_members_as_percent_of_their_mean_size": 3.1}}}, {"quantity": "shift from free SiMe3(NHSiMe3)'s Si bonded to N and 3 C, in eV", "methods_and_checks": ["Plane-wave PAW DFT in VASP 6.6.1, as the difference of total energies with and without a core hole, corrected on a surface for the hole's periodic images. Each functional takes the same structure, which r²SCAN+rVV10 in our DFT code relaxed, mostly from a learned potential's proposal. Each element's binding energies are tied to one measured line, so the functionals' agreement on their size shows little, and it's their changes between members that test them. The runs have a frozen core, and on our test molecules r²SCAN's 2p shifts of Al, Si, P and S were on average 6 to 7% larger than all-electron PySCF's, by up to 0.6 eV, and some metals' were off by as large a share or more. A small shift whose initial- and final-state parts nearly cancel can be off by a larger one. A member with unlike atoms of an element gives the sort that its note names. Unless the quantity names an element, that atom can be of another element from one member to the next, as the one that binds comes first. Outside metals each face has its own zero, its vacuum level, so a change of binding energy between faces includes that of their potentials, and spectra wouldn't show it as it stands. Members can differ in their site and coverage, and their own records have the known errors."], "members": [{"member": "bare monoclinic ZrO₂(-111)", "note": "2p3/2 of Si in C3H9Si, bonded to 3 C, and to O of the surface; counted from free SiMe3(NHSiMe3)'s Si bonded to N and 3 C; its sort is unchecked against measurements", "r²SCAN": -0.06, "HSE06": -0.02, "PBEsol": -0.1}, {"member": "bare monoclinic HfO₂(-111)", "note": "2p3/2 of Si in C3H9Si, bonded to 3 C, and to O of the surface; counted from free SiMe3(NHSiMe3)'s Si bonded to N and 3 C; its sort is unchecked against measurements", "r²SCAN": 0.26, "HSE06": 0.28, "PBEsol": 0.22}], "agreement": {"margin": 0.1, "all methods": {"on_each_member's_sign": {"agree": 1, "disagree": 0, "too_close_to_tell": 1}, "on_each_pair's_order": {"agree": 1, "disagree": 0}}, "HSE06 against r²SCAN": {"on_each_member's_sign": {"agree": 1, "disagree": 0, "too_close_to_tell": 1}, "on_each_pair's_order": {"agree": 1, "disagree": 0}, "mean_difference": 0.03, "mean_absolute_difference_as_percent_of_the_mean_size": 18.8, "mean_absolute_difference_in_changes_between_members_as_percent_of_their_mean_size": 6.2}, "PBEsol against r²SCAN": {"on_each_member's_sign": {"agree": 1, "disagree": 0, "too_close_to_tell": 1}, "on_each_pair's_order": {"agree": 1, "disagree": 0}, "mean_difference": -0.04, "mean_absolute_difference_as_percent_of_the_mean_size": 25.0, "mean_absolute_difference_in_changes_between_members_as_percent_of_their_mean_size": 0.0}}}, {"quantity": "N 1s binding energy from the clean face's vacuum level, in eV", "methods_and_checks": ["Plane-wave PAW DFT in VASP 6.6.1, as the difference of total energies with and without a core hole, corrected on a surface for the hole's periodic images. Each functional takes the same structure, which r²SCAN+rVV10 in our DFT code relaxed, mostly from a learned potential's proposal. Each element's binding energies are tied to one measured line, so the functionals' agreement on their size shows little, and it's their changes between members that test them. The runs have a frozen core, and on our test molecules r²SCAN's 2p shifts of Al, Si, P and S were on average 6 to 7% larger than all-electron PySCF's, by up to 0.6 eV, and some metals' were off by as large a share or more. A small shift whose initial- and final-state parts nearly cancel can be off by a larger one. A member with unlike atoms of an element gives the sort that its note names. Unless the quantity names an element, that atom can be of another element from one member to the next, as the one that binds comes first. Outside metals each face has its own zero, its vacuum level, so a change of binding energy between faces includes that of their potentials, and spectra wouldn't show it as it stands. Members can differ in their site and coverage, and their own records have the known errors."], "members": [{"member": "bare monoclinic ZrO₂(-111)", "note": "1s of N in C3H10NSi, bonded to H and Si, and to 2 Zr of the surface; its sort is unchecked against measurements", "r²SCAN": 401.88, "HSE06": 401.95, "PBEsol": 402.03}, {"member": "bare monoclinic HfO₂(-111)", "note": "1s of N in C3H10NSi, bonded to H and Si, and to Hf of the surface; its sort is unchecked against measurements", "r²SCAN": 401.68, "HSE06": 401.7, "PBEsol": 401.83}], "agreement": {"margin": 0.1, "all methods": {"on_each_member's_sign": {"agree": 2, "disagree": 0}, "on_each_pair's_order": {"agree": 1, "disagree": 0}}, "HSE06 against r²SCAN": {"on_each_member's_sign": {"agree": 2, "disagree": 0}, "on_each_pair's_order": {"agree": 1, "disagree": 0}, "mean_difference": 0.045, "mean_absolute_difference_as_percent_of_the_mean_size": 0.0, "mean_absolute_difference_in_changes_between_members_as_percent_of_their_mean_size": 25.0}, "PBEsol against r²SCAN": {"on_each_member's_sign": {"agree": 2, "disagree": 0}, "on_each_pair's_order": {"agree": 1, "disagree": 0}, "mean_difference": 0.15, "mean_absolute_difference_as_percent_of_the_mean_size": 0.0, "mean_absolute_difference_in_changes_between_members_as_percent_of_their_mean_size": 0.0}}}, {"quantity": "shift from free SiMe3(NHSiMe3)'s N bonded to H and 2 Si, in eV", "methods_and_checks": ["Plane-wave PAW DFT in VASP 6.6.1, as the difference of total energies with and without a core hole, corrected on a surface for the hole's periodic images. Each functional takes the same structure, which r²SCAN+rVV10 in our DFT code relaxed, mostly from a learned potential's proposal. Each element's binding energies are tied to one measured line, so the functionals' agreement on their size shows little, and it's their changes between members that test them. The runs have a frozen core, and on our test molecules r²SCAN's 2p shifts of Al, Si, P and S were on average 6 to 7% larger than all-electron PySCF's, by up to 0.6 eV, and some metals' were off by as large a share or more. A small shift whose initial- and final-state parts nearly cancel can be off by a larger one. A member with unlike atoms of an element gives the sort that its note names. Unless the quantity names an element, that atom can be of another element from one member to the next, as the one that binds comes first. Outside metals each face has its own zero, its vacuum level, so a change of binding energy between faces includes that of their potentials, and spectra wouldn't show it as it stands. Members can differ in their site and coverage, and their own records have the known errors."], "members": [{"member": "bare monoclinic ZrO₂(-111)", "note": "1s of N in C3H10NSi, bonded to H and Si, and to 2 Zr of the surface; counted from free SiMe3(NHSiMe3)'s N bonded to H and 2 Si; its sort is unchecked against measurements", "r²SCAN": -1.23, "HSE06": -1.16, "PBEsol": -1.16}, {"member": "bare monoclinic HfO₂(-111)", "note": "1s of N in C3H10NSi, bonded to H and Si, and to Hf of the surface; counted from free SiMe3(NHSiMe3)'s N bonded to H and 2 Si; its sort is unchecked against measurements", "r²SCAN": -1.43, "HSE06": -1.42, "PBEsol": -1.37}], "agreement": {"margin": 0.1, "all methods": {"on_each_member's_sign": {"agree": 2, "disagree": 0}, "on_each_pair's_order": {"agree": 1, "disagree": 0}}, "HSE06 against r²SCAN": {"on_each_member's_sign": {"agree": 2, "disagree": 0}, "on_each_pair's_order": {"agree": 1, "disagree": 0}, "mean_difference": 0.04, "mean_absolute_difference_as_percent_of_the_mean_size": 3.0, "mean_absolute_difference_in_changes_between_members_as_percent_of_their_mean_size": 30.0}, "PBEsol against r²SCAN": {"on_each_member's_sign": {"agree": 2, "disagree": 0}, "on_each_pair's_order": {"agree": 1, "disagree": 0}, "mean_difference": 0.065, "mean_absolute_difference_as_percent_of_the_mean_size": 4.9, "mean_absolute_difference_in_changes_between_members_as_percent_of_their_mean_size": 5.0}}}, {"quantity": "C 1s binding energy from the clean face's vacuum level, in eV", "methods_and_checks": ["Plane-wave PAW DFT in VASP 6.6.1, as the difference of total energies with and without a core hole, corrected on a surface for the hole's periodic images. Each functional takes the same structure, which r²SCAN+rVV10 in our DFT code relaxed, mostly from a learned potential's proposal. Each element's binding energies are tied to one measured line, so the functionals' agreement on their size shows little, and it's their changes between members that test them. The runs have a frozen core, and on our test molecules r²SCAN's 2p shifts of Al, Si, P and S were on average 6 to 7% larger than all-electron PySCF's, by up to 0.6 eV, and some metals' were off by as large a share or more. A small shift whose initial- and final-state parts nearly cancel can be off by a larger one. A member with unlike atoms of an element gives the sort that its note names. Unless the quantity names an element, that atom can be of another element from one member to the next, as the one that binds comes first. Outside metals each face has its own zero, its vacuum level, so a change of binding energy between faces includes that of their potentials, and spectra wouldn't show it as it stands. Members can differ in their site and coverage, and their own records have the known errors."], "members": [{"member": "bare monoclinic ZrO₂(-111)", "note": "1s of C in C3H10NSi, bonded to 3 H and Si; its sort is unchecked against measurements", "r²SCAN": 289.11, "HSE06": 289.15, "PBEsol": 289.15}, {"member": "bare monoclinic HfO₂(-111)", "note": "1s of C in C3H10NSi, bonded to 3 H and Si; its sort is unchecked against measurements", "r²SCAN": 289.14, "HSE06": 289.16, "PBEsol": 289.2}], "agreement": {"margin": 0.1, "all methods": {"on_each_member's_sign": {"agree": 2, "disagree": 0}, "on_each_pair's_order": {"agree": 0, "disagree": 0, "too_close_to_tell": 1}}, "HSE06 against r²SCAN": {"on_each_member's_sign": {"agree": 2, "disagree": 0}, "on_each_pair's_order": {"agree": 0, "disagree": 0, "too_close_to_tell": 1}, "mean_difference": 0.03, "mean_absolute_difference_as_percent_of_the_mean_size": 0.0, "mean_absolute_difference_in_changes_between_members_as_percent_of_their_mean_size": null}, "PBEsol against r²SCAN": {"on_each_member's_sign": {"agree": 2, "disagree": 0}, "on_each_pair's_order": {"agree": 0, "disagree": 0, "too_close_to_tell": 1}, "mean_difference": 0.05, "mean_absolute_difference_as_percent_of_the_mean_size": 0.0, "mean_absolute_difference_in_changes_between_members_as_percent_of_their_mean_size": null}}}, {"quantity": "shift from free SiMe3(NHSiMe3)'s C bonded to 3 H and Si, in eV", "methods_and_checks": ["Plane-wave PAW DFT in VASP 6.6.1, as the difference of total energies with and without a core hole, corrected on a surface for the hole's periodic images. Each functional takes the same structure, which r²SCAN+rVV10 in our DFT code relaxed, mostly from a learned potential's proposal. Each element's binding energies are tied to one measured line, so the functionals' agreement on their size shows little, and it's their changes between members that test them. The runs have a frozen core, and on our test molecules r²SCAN's 2p shifts of Al, Si, P and S were on average 6 to 7% larger than all-electron PySCF's, by up to 0.6 eV, and some metals' were off by as large a share or more. A small shift whose initial- and final-state parts nearly cancel can be off by a larger one. A member with unlike atoms of an element gives the sort that its note names. Unless the quantity names an element, that atom can be of another element from one member to the next, as the one that binds comes first. Outside metals each face has its own zero, its vacuum level, so a change of binding energy between faces includes that of their potentials, and spectra wouldn't show it as it stands. Members can differ in their site and coverage, and their own records have the known errors."], "members": [{"member": "bare monoclinic ZrO₂(-111)", "note": "1s of C in C3H10NSi, bonded to 3 H and Si; counted from free SiMe3(NHSiMe3)'s C bonded to 3 H and Si; its sort is unchecked against measurements", "r²SCAN": -0.47, "HSE06": -0.45, "PBEsol": -0.49}, {"member": "bare monoclinic HfO₂(-111)", "note": "1s of C in C3H10NSi, bonded to 3 H and Si; counted from free SiMe3(NHSiMe3)'s C bonded to 3 H and Si; its sort is unchecked against measurements", "r²SCAN": -0.45, "HSE06": -0.44, "PBEsol": -0.44}], "agreement": {"margin": 0.1, "all methods": {"on_each_member's_sign": {"agree": 2, "disagree": 0}, "on_each_pair's_order": {"agree": 0, "disagree": 0, "too_close_to_tell": 1}}, "HSE06 against r²SCAN": {"on_each_member's_sign": {"agree": 2, "disagree": 0}, "on_each_pair's_order": {"agree": 0, "disagree": 0, "too_close_to_tell": 1}, "mean_difference": 0.015, "mean_absolute_difference_as_percent_of_the_mean_size": 3.3, "mean_absolute_difference_in_changes_between_members_as_percent_of_their_mean_size": null}, "PBEsol against r²SCAN": {"on_each_member's_sign": {"agree": 2, "disagree": 0}, "on_each_pair's_order": {"agree": 0, "disagree": 0, "too_close_to_tell": 1}, "mean_difference": -0.005, "mean_absolute_difference_as_percent_of_the_mean_size": 3.3, "mean_absolute_difference_in_changes_between_members_as_percent_of_their_mean_size": null}}}, {"quantity": "shift from the substrate's own line, of a surface atom that the species has changed, in eV", "methods_and_checks": ["Plane-wave PAW DFT in VASP 6.6.1, as the difference of total energies with and without a core hole, corrected on a surface for the hole's periodic images. Each functional takes the same structure, which r²SCAN+rVV10 in our DFT code relaxed, mostly from a learned potential's proposal. Each element's binding energies are tied to one measured line, so the functionals' agreement on their size shows little, and it's their changes between members that test them. The runs have a frozen core, and on our test molecules r²SCAN's 2p shifts of Al, Si, P and S were on average 6 to 7% larger than all-electron PySCF's, by up to 0.6 eV, and some metals' were off by as large a share or more. A small shift whose initial- and final-state parts nearly cancel can be off by a larger one. A member with unlike atoms of an element gives the sort that its note names. Unless the quantity names an element, that atom can be of another element from one member to the next, as the one that binds comes first. Outside metals each face has its own zero, its vacuum level, so a change of binding energy between faces includes that of their potentials, and spectra wouldn't show it as it stands. Members can differ in their site and coverage, and their own records have the known errors."], "members": [{"member": "bare monoclinic ZrO₂(-111)", "note": "3d5/2 of surface Zr bonded to 6 O, and to N of the species; its sort is unchecked against measurements", "r²SCAN": -0.05, "HSE06": -0.06, "PBEsol": -0.06}, {"member": "bare monoclinic HfO₂(-111)", "note": "4f7/2 of surface Hf bonded to 6 O, and to N of the species; its sort is unchecked against measurements", "r²SCAN": -0.32, "HSE06": -0.33, "PBEsol": -0.31}], "agreement": {"margin": 0.1, "all methods": {"on_each_member's_sign": {"agree": 1, "disagree": 0, "too_close_to_tell": 1}, "on_each_pair's_order": {"agree": 1, "disagree": 0}}, "HSE06 against r²SCAN": {"on_each_member's_sign": {"agree": 1, "disagree": 0, "too_close_to_tell": 1}, "on_each_pair's_order": {"agree": 1, "disagree": 0}, "mean_difference": -0.01, "mean_absolute_difference_as_percent_of_the_mean_size": 5.4, "mean_absolute_difference_in_changes_between_members_as_percent_of_their_mean_size": 0.0}, "PBEsol against r²SCAN": {"on_each_member's_sign": {"agree": 1, "disagree": 0, "too_close_to_tell": 1}, "on_each_pair's_order": {"agree": 1, "disagree": 0}, "mean_difference": 0.0, "mean_absolute_difference_as_percent_of_the_mean_size": 5.4, "mean_absolute_difference_in_changes_between_members_as_percent_of_their_mean_size": 7.4}}}]}